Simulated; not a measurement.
{"formula": "BaRhSnGe", "space_group": "P4/nmm", "property": "plasma frequency and Fermi velocity", "method": {"name": "r²SCAN", "program": "The DFT code and BoltzTraP2 26.3.1", "known_error": "In our tests on 28 metals, its plasma frequencies missed the measured ones by 13% in the median and were mostly too high, most of all in the magnets Fe and FeSn, at 1.7 and 2.6 times the measured."}, "notes": ["BoltzTraP2 interpolated the bands from 612 irreducible k-points. The sums over the Fermi surface are at 300 K, without spin–orbit coupling. The plasma frequency is Drude's, unscreened. All electrons are taken to have one mean free path λ, which isn't calculated. Correlations that make electrons heavier are left out."], "structure": {"origin_choice": 2, "cell": {"a": 4.218, "c": 12.196}, "sites": [["Ba", "2c", 0.25, 0.25, 0.2431], ["Rh", "2a", 0.75, 0.25, 0], ["Sn", "2b", 0.75, 0.25, 0.5], ["Ge", "2c", 0.25, 0.25, 0.8981]], "relaxed_in": "r²SCAN", "starting_structure": "a calculated one from the Alexandria database"}, "values": {"plasma_frequency_eV": 4.8, "rms_fermi_velocity_1e5_m_per_s": 8.01, "resistivity_times_mean_free_path_1e-16_ohm_m2": 20.7, "lowest_plasma_frequency_eV": 1.57, "highest_plasma_frequency_eV": 5.77, "resistivity_times_mean_free_path_along_best_axis_1e-16_ohm_m2": 15.2, "resistivity_times_mean_free_path_along_worst_axis_1e-16_ohm_m2": 76.2}, "ground_state": {"method": "r²SCAN", "program": "dft", "energy_above_hull_meV_per_atom": 104, "magnetic_order": "none"}, "notes_on_the_results": {"notes": ["The plasma frequency is 5.77 eV in the ab plane and 1.57 along c, with a root mean square of 4.80. On their own k-mesh, these sums have 0.37 states per eV and atom at the Fermi level.", "The resistivity times λ is 15.2 × 10⁻¹⁶ Ω m² in the ab plane and 76.2 along c, with a harmonic mean of 20.7."]}, "run_times": {"this_property": ["r²SCAN single point with band energies, 2 runs (8 atoms, 196 k-points): 17 s (bands at 45 k-points) and 19 s (bands at 105 k-points) on 4 vCPUs (Intel Xeon).", "r²SCAN single point with band energies, 5 runs (8 atoms, 196 k-points): from 9 s (bands at 320 k-points) to 17 s (bands at 612 k-points) on 16 vCPUs, summing to 68 s.", "BoltzTraP2, band interpolation and Boltzmann transport, 4 runs (8 atoms, 5 bands): from 8 s (45 irreducible k-points) to 9 s (105 irreducible k-points) on 4 vCPUs (Intel Xeon), summing to 33 s.", "Together these used 23 vCPU-minutes."]}}